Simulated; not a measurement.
{"formula": "EuH2SiO4", "space_group": "I-42d", "property": "electric field gradients and quadrupole couplings", "method": {"name": "r²SCAN", "program": "dft", "known_error": "In our tests on 74 crystals, none a known magnet or with a U, 83 quadrupole couplings lay typically 10% from the measured ones, but small ones can be far off, and in four salts with nearly degenerate d orbitals Fe's Mössbauer splittings were mostly 1.6 to 3 times too large."}, "notes": ["The gradients are for atoms at rest. Vzz is the tensor's principal value of largest size. A coupling is the size of eQVzz/h, for the isotope's tabulated quadrupole moment Q (Stone, IAEA, INDC(NDS)-0833, 2021).", "Spin–orbit coupling is left out, which can move the gradients at and beside Eu. In our tests it moved some heavy elements' by next to nothing, and Bi's in Bi₂Se₃ by over half.", "We haven't compared a gradient at Eu with measurement, so the known error doesn't cover it.", "The gradients are those of the magnetic state, whose order, uneven filling of the orbitals or slight distortion can give a site a gradient or an asymmetry that the structure's symmetry forbids. Where it makes a site's atoms differ, the largest is given. An NQR line leaves out the hyperfine field of that order, which would split it.", "Our tests had no ²H. Where water or a CH₃, NH₃ or NH₄ group turns, a measured coupling is an average, and can be far smaller.", "The remaining notes are on the crystal's structure and ground state.", "r²SCAN can make the volume of a compound of divalent Eu 5% too small.", "r²SCAN puts europium's filled 4f states too high, so the real gap may be much wider than r²SCAN's.", "r²SCAN can choose the wrong magnetic order, or give one to a crystal that really has none."], "caution": "Some of these results are doubtful; see the notes after them.", "values": {"sites": {"Eu": {"Vzz_1e21_V_per_m2": -3.93, "asymmetry": 0.0, "isotope": "151Eu", "quadrupole_coupling_size_MHz": 85.9, "highest_NQR_line_MHz": 25.8}, "H": {"Vzz_1e21_V_per_m2": 0.35, "asymmetry": 0.27, "isotope": "2H", "quadrupole_coupling_size_MHz": 0.024, "highest_NQR_line_MHz": 0.02}, "Si": {"Vzz_1e21_V_per_m2": -0.116, "asymmetry": 0.0}, "O": {"Vzz_1e21_V_per_m2": -5.17, "asymmetry": 0.95, "Vzz_axis": "at 85° to the line to its nearest atom, an H", "isotope": "17O", "quadrupole_coupling_size_MHz": 3.2, "highest_NQR_line_MHz": 0.853}}}, "structure": {"cell": {"a": 7.19, "c": 6.547}, "sites": [["Eu", "4a", 0, 0, 0], ["H", "8d", 0.3314, 0.25, 0.125], ["Si", "4b", 0, 0, 0.5], ["O", "16e", 0.083, 0.6651, 0.8962]], "relaxed_in": "r²SCAN", "starting_structure": "a calculated one, made by putting other elements into a structure from the Materials Project or the Crystallography Open Database and relaxing it with the learned potential PET-OMat"}, "ground_state": {"method": "r²SCAN", "program": "dft", "energy_above_hull_meV_per_atom": 40, "magnetic_order": "ferromagnetic"}, "notes_on_the_results": {"notes": ["By Löwdin's projections, O's p orbital along the axis of Vzz holds 1.79 electrons, and the two across it 1.65 each on average. These counts move charge from anions to cations, so they compare only between sites with like neighbours, and to about 0.03 electron. In our tests an imbalance of under 0.2 electron followed the gradient poorly.", "Where the asymmetry is near 1, Vzz's sign and axis say little.", "The remaining notes are on the crystal's structure and ground state.", "Another structure of this formula, one from OQMD in space group Fdd2, lies 11 meV per atom below the crystal."]}, "run_times": {"this_property": ["r²SCAN single point with electric field gradients (16 atoms, 256 k-points, spin-polarised): 96 s on 4 vCPUs (Intel Xeon).", "r²SCAN single point (16 atoms, 256 k-points, spin-polarised): 1.9 min on 4 vCPUs (Intel Xeon).", "Together these used 14 vCPU-minutes."]}}